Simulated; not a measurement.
{"property": "core-level binding energies and their shifts (XPS)", "surface": "bare MgO(100)", "species": "HCOOH (formic acid), adsorbed whole. 2 of its O are each bonded to 1 Mg of the surface; its C is bonded to 1 O of the surface.", "structure_from": "r²SCAN+rVV10 in our DFT code relaxed it, after a search with a learned potential. It's the lowest structure found in which the adsorbate stays whole, but the search also met a lower product of a reaction. In that functional it lies at -0.63 eV from the clean slab and the free adsorbate.", "series": ["Core levels after adsorption of HCOOH on bare oxides, changing the oxide"], "slab": "The slab was cut from the bulk crystal, with 3 planes, of which the lowest is held. Its back is bare and relaxed. Here its cell has 48 Mg, 50 O, C and 2 H in all, on 1.41 nm², which makes 0.71 of the added species per nm².", "definition": "A binding energy is the energy that takes one electron out of that atom's core shell, with the other electrons relaxed and the nuclei held, as in the main line of an X-ray photoelectron spectrum (XPS). It counts from the clean face's vacuum level, with the substrate's own lines held where they are on the clean face, as spectra are aligned in practice. A measured spectrum counts from the sample's Fermi level, and so lies several eV lower, so it's the distances between the lines here, the substrate's included, that compare with one. A shift is this line less the other, so that a positive one is a higher binding energy. Its initial-state part is the change in the depth of the shell's Kohn–Sham level without a hole, and its final-state part is the rest, which is negative where the hole is better screened. Satellites, multiplets and vibrations are left out.", "method": "Plane-wave PAW DFT in VASP 6.6.1, in r²SCAN, HSE06 and PBEsol, all on that one structure, with a cutoff of 450 eV, real-space projectors, Gaussian smearing of 0.05 eV, the Γ point, and the Coulomb kernel cut off across the vacuum. The PAW files are Mg_GW, O, C and H. Each energy is the difference of two self-consistent total energies, with and without the hole (ΔSCF). The hole is spherical and has no spin, and the rest of the core is frozen. The runs have no spin. The electron leaves the slab. Our own classical correction turns the thin slab, with a hole in every cell, into a thick solid with one hole. It treats the hole as a charge in a layered dielectric (after Komsa and Pasquarello, Phys. Rev. Lett. 110, 095505, 2013), whose permittivity is the slab's own answer to a field in r²SCAN. With a hole the bands' fillings are held, with few or no empty bands, so VASP's warnings of too few bands and of their order are expected. The energy is minimised until a step gains under 3 meV, or for at most 16 steps (twice, if those still gain over 30), in PBEsol from the ground state's orbitals, and then in each other functional from the last one's. That aims at the state which grows out of the ground state, though where the hole pulls an empty level down, electrons can drift into it. Charges are Bader's, from critic2, and count the hole's own. They're only a rough guide to a shift, since a hole makes its atom's basin swell, and the border between two atoms of one element moves easily. So a species' gain of Bader electrons overstates what the hole draws from the slab, most of all where its atom is bonded to the surface. A bond here is a distance within about 0.4 Å of the sum of two covalent radii.", "scale": "The calculation gives only differences, so each functional is made to match one measured line of each element, which no shift depends on: O 1s at 539.9 eV in H2O gas (as given by Ozaki et al., 2016); C 1s at 290.84 eV in CH4 gas (as given by Wang and Chong, 2025); Mg 2p3/2 at 49.5 eV from the Fermi level in magnesium (as given by the X-Ray Data Booklet), with HSE06 made to match r²SCAN on MgCp2 gas instead. ", "known_errors": "Our lab check was on OH, water and small molecules on oxides, half of them on TiO₂. r²SCAN missed 14 measured shifts between two lines of one element in one sample by 0.30 eV on average, or 11% of their mean size (HSE06 by 0.31 eV and PBEsol by 0.29 eV), and by 1.1 at most, and had the right sign in 14 of the 14 of 0.2 eV or more. It missed 4 distances between lines of unlike elements by 0.34 eV on average, or 0.16% (HSE06 by 0.26 eV and PBEsol by 0.53 eV), and by 0.5 at most. That met our own marks. The scale of Mg is set in a metallic crystal, and carries over to other materials less well. On such scales r²SCAN's binding energies of gases were off from measurements by -0.1 to +0.1 eV for Sn, -1.2 to -0.3 eV for Ti, -1.1 to -0.3 eV for Cr, +0.3 to +0.4 eV for Fe and +0.2 to +0.9 eV for Co (at most 0.3%), and no other element was tested. A distance between such a line and another element's has that error too, and shifts between like compounds should be surer. On the molecules by which we chose the PAW files, r²SCAN's shifts differed on average from those of all-electron PySCF, whose whole core relaxes, by 0.03 eV for O (2%; 8 molecules; 0.05 eV in the final-state part alone), 0.05 eV for C (1%; 10 molecules; 0.03 eV in the final-state part alone) and 0.29 eV for Mg (12%; 4 molecules; 0.07 eV in the final-state part alone). In tests on a few insulators and semiconductors, a line moved by 0.03 eV on average and 0.16 at most with the holes twice as far apart, at the same coverage (21 holes, in PBEsol); by 0.03 eV on average and 0.10 at most with a thicker slab (9 holes, in PBEsol); by 0.01 eV on average and 0.08 at most with a finer k-mesh (15 holes, in PBEsol); by 0.03 eV on average and 0.13 at most with a cutoff of 600 eV and exact projectors (9 holes, in r²SCAN). Between our thin slabs of one compound, the distance of the substrate's own lines from each other varies by up to about 0.4 eV (0.7 in SrTiO₃). No shift of a surface species from a free molecule was checked against measurements, and such a one also has the error of the face's vacuum level. The lines are for this coverage, and include the field of the species in the other cells. In three PBEsol tests outside metals, a quarter of the coverage moved a line by 0.14 to 0.37 eV, or 14 to 27% of the species' change to the vacuum level. A line also depends on its structure: bonds 0.02 Å shorter moved one molecule's Hf 4f by 0.22 eV.", "substrate": {"about": "Its own lines are of a hole on one atom near the clean slab's middle, which is only 2 Å under its outermost atoms, moved by their initial-state shifts to the mean of that element's atoms there.", "binding_energy_eV": {"Mg 2p3/2": {"r²SCAN": 53.14, "HSE06": 53.14, "PBEsol": 53.01}, "O 1s": {"r²SCAN": 533.87, "HSE06": 533.69, "PBEsol": 534.04}}, "electronic_permittivity_in_the_slab's_middle_in_r²SCAN": 3.1, "change_of_the_vacuum_level_from_the_clean_face's_in_r²SCAN_eV": 0.4}, "lines": [{"line": "O 1s", "atom": "O1", "which_is": "O in HCOOH, bonded to C, and to Mg of the surface", "atoms_like_it_with_itself": 1, "bond_lengths_ang": {"C": [1.28], "surface Mg": [2.03]}, "height_over_the_clean_face's_outermost_heavy_atom_ang": 2.0, "binding_energy_eV": {"r²SCAN": 535.08, "HSE06": 534.95, "PBEsol": 535.21}, "shifts": [{"from": "the substrate's own line", "eV": {"r²SCAN": 1.2, "HSE06": 1.26, "PBEsol": 1.17}, "initial-state_part_in_r²SCAN_eV": 0.42, "final-state_part_in_r²SCAN_eV": 0.78}, {"from": "free HCOOH's O bonded to C", "eV": {"r²SCAN": -3.8, "HSE06": -3.92, "PBEsol": -3.75}, "initial-state_part_in_r²SCAN_eV": -2.26, "final-state_part_in_r²SCAN_eV": -1.54}], "in_r²SCAN": {"bader_charge_without_and_with_the_hole_e": [-1.35, -0.74], "species'_gain_of_bader_electrons_with_the_hole": 0.25, "correction_for_the_hole's_images_already_included_eV": 2.1}}, {"line": "C 1s", "atom": "C2", "which_is": "C in HCOOH, bonded to H and 2 O, and to O of the surface", "atoms_like_it_with_itself": 1, "bond_lengths_ang": {"H": [1.11], "O": [1.28, 1.5], "surface O": [1.49]}, "height_over_the_clean_face's_outermost_heavy_atom_ang": 1.7, "binding_energy_eV": {"r²SCAN": 293.22, "HSE06": 293.34, "PBEsol": 293.12}, "shifts": [{"from": "free HCOOH's C bonded to H and 2 O", "eV": {"r²SCAN": -2.51, "HSE06": -2.57, "PBEsol": -2.47}, "initial-state_part_in_r²SCAN_eV": -0.59, "final-state_part_in_r²SCAN_eV": -1.92}], "in_r²SCAN": {"bader_charge_without_and_with_the_hole_e": [1.55, 0.43], "species'_gain_of_bader_electrons_with_the_hole": 0.56, "correction_for_the_hole's_images_already_included_eV": 2.09}}, {"line": "O 1s", "atom": "O3", "which_is": "O in HCOOH, bonded to H and C, and to Mg of the surface", "atoms_like_it_with_itself": 1, "bond_lengths_ang": {"H": [0.97], "C": [1.5], "surface Mg": [2.08]}, "height_over_the_clean_face's_outermost_heavy_atom_ang": 2.0, "binding_energy_eV": {"r²SCAN": 537.19, "HSE06": 537.14, "PBEsol": 537.23}, "shifts": [{"from": "the substrate's own line", "eV": {"r²SCAN": 3.32, "HSE06": 3.45, "PBEsol": 3.19}, "initial-state_part_in_r²SCAN_eV": 2.35, "final-state_part_in_r²SCAN_eV": 0.97}, {"from": "free HCOOH's O bonded to H and C", "eV": {"r²SCAN": -3.56, "HSE06": -3.61, "PBEsol": -3.54}, "initial-state_part_in_r²SCAN_eV": -1.94, "final-state_part_in_r²SCAN_eV": -1.62}], "in_r²SCAN": {"bader_charge_without_and_with_the_hole_e": [-1.19, -0.8], "species'_gain_of_bader_electrons_with_the_hole": 0.22, "correction_for_the_hole's_images_already_included_eV": 2.13}}, {"line": "Mg 2p3/2", "atom": "Mg4", "which_is": "surface Mg bonded to 5 O, and to O of the species", "atoms_like_it_with_itself": 2, "bond_lengths_ang": {"O": [2.02, 2.13, 2.15, 2.24, 2.34], "species O": [2.03]}, "height_over_the_clean_face's_outermost_heavy_atom_ang": 0.2, "binding_energy_eV": {"r²SCAN": 53.63, "HSE06": 53.67, "PBEsol": 53.5}, "shifts": [{"from": "the substrate's own line", "eV": {"r²SCAN": 0.49, "HSE06": 0.52, "PBEsol": 0.5}, "initial-state_part_in_r²SCAN_eV": 0.22, "final-state_part_in_r²SCAN_eV": 0.27}], "in_r²SCAN": {"bader_charge_without_and_with_the_hole_e": [1.68, 2.28], "range_of_the_like_atoms'_initial-state_shifts_from_this_one_eV": [0.0, 0.09], "correction_for_the_hole's_images_already_included_eV": 1.91}}, {"line": "O 1s", "atom": "O5", "which_is": "surface O bonded to 5 Mg, and to C of the species", "atoms_like_it_with_itself": 1, "bond_lengths_ang": {"Mg": [2.12, 2.19, 2.24, 2.34, 2.46], "species C": [1.49]}, "height_over_the_clean_face's_outermost_heavy_atom_ang": 0.3, "binding_energy_eV": {"r²SCAN": 535.71, "HSE06": 535.61, "PBEsol": 535.82}, "shifts": [{"from": "the substrate's own line", "eV": {"r²SCAN": 1.84, "HSE06": 1.91, "PBEsol": 1.78}, "initial-state_part_in_r²SCAN_eV": 1.71, "final-state_part_in_r²SCAN_eV": 0.13}], "in_r²SCAN": {"bader_charge_without_and_with_the_hole_e": [-1.4, -0.81], "correction_for_the_hole's_images_already_included_eV": 1.98}}], "agreement_of_the_functionals": {"shifts_whose_sign_they_agree_on": 7, "shifts_whose_sign_they_disagree_on": 0, "their_mean_span": "0.12 eV, or 5% of the shifts' mean size"}, "clean_face's_top_atoms'_binding_energies_in_r²SCAN_eV": ["O bonded to 5 Mg, 0.0 Å deep: 533.71", "Mg bonded to 5 O, 0.0 Å deep: 53.87"], "structure": {"about": "In Å, with z along the outward normal. The atoms with lines are numbered, and the rest of the species and the slab's nearest atoms follow.", "cell_ang": [[11.866, 0.0, 0.0], [0.0, 11.866, 0.0], [0.0, 0.0, 17.0]], "atoms": ["O1 0.00 0.00 0.00", "C2 -1.08 -0.64 -0.27", "O3 -2.30 0.18 0.02", "Mg4 0.44 0.70 -1.85", "O5 -1.21 -0.95 -1.72", "H -1.92 0.91 0.53", "H -1.25 -1.60 0.28", "O 1.85 2.13 -2.01", "Mg -2.73 0.69 -1.94", "Mg -2.71 -2.41 -2.04", "O 1.84 -0.89 -2.07", "O -1.16 2.13 -2.02", "Mg 0.40 -2.39 -2.03", "O 0.31 0.60 -4.09", "Mg -1.15 -0.84 -4.18", "Mg 3.31 0.62 -2.05", "O -1.15 -3.83 -2.00", "Mg 0.33 3.60 -2.05", "O -4.15 -0.89 -2.05", "Mg 1.81 2.10 -4.12", "Mg 1.81 -0.85 -4.11", "Mg -1.15 2.09 -4.09", "O -2.62 -2.33 -4.10", "O 0.31 -2.33 -4.10", "O -2.62 0.60 -4.09", "O -4.15 2.13 -2.02"]}, "run_times": ["the ground state of a slab in VASP, in PBEsol and then r²SCAN and then HSE06, with its answer to a field (101 atoms): 513 s on 16 vCPUs (Intel Xeon).", "a core hole of a slab in VASP, in PBEsol and then r²SCAN and then HSE06, 5 runs (101 atoms): 350 to 546 s each on 16 vCPUs (AMD EPYC, Intel Xeon)."]}